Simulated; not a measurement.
{"subject": "Segregation of Si in place of Ni to the coincidence interface of Si-terminated NiSi2(111) with Ta-terminated WC-type TaN(0001)", "series": ["Guests in place of Ni at the coincidence interface of Si-terminated NiSi2(111) with Ta-terminated WC-type TaN(0001), in which the guest changes", "Si in place of Ni at the interfaces of NiSi2 (fluorite), in which the other material or the faces that meet changes"], "method": "Plane-wave PAW r²SCAN, at a cutoff of 510 eV, with no spin–orbit coupling, zero-point energy or entropy. The periodic cell has 189 sites and one guest for every 0.88 nm² of the interface, 10.1 Å from its images. Its size is fixed, and its second interface, whose atoms are held, is 16.1 Å away across the NiSi2. The learned potential PET-MAD proposed forms at the interface from 30 starts. r²SCAN relaxed 3 of those forms, mostly the likeliest to be lowest. The perfect crystal, in a cell of 96 sites, was searched likewise. A guest beside a vacancy wasn't tried, and a large one may lie lower there. Nor was it tried on the sites of the TaN or inside that, where it may lie lower. Relaxations ran to 0.015 eV/Å, looser than the program's default, on 4 k-points with a Gaussian smearing of 0.25 eV. Each energy is a single point on 24 k-points, at a smearing of 0.15 eV, with a search for lower electronic states, extrapolated to no smearing. In those the program solves a few k-points and interpolates to the rest, which isn't its default, and the search's trials take a coarser mesh. The other cells' meshes are about as dense. The other methods are such single points on r²SCAN's lowest structures, scaled to their own volume of NiSi2: PBEsol (480 eV, lengths × 1.0007) and RPBE (480 eV, lengths × 1.0174). Neighbours are an element's atoms up to 1.25 times as far as its nearest. A segregation energy is a form's energy less that of the guest's lowest form in the perfect crystal, so a negative one means that the interface binds it. Whether the guest would dissolve or precipitate isn't tested.", "known_errors": "In our tests on 6 cases at interfaces, twice the area moved the lowest segregation energy by 0.04 eV on average (8% of the mean size, and at most 0.11 eV), and the change in the work of separation by 0.07 eV on average (8% of the mean size, and at most 0.18 eV). Harder searches on other potentials found a form over 0.05 eV lower, in the bulk or at the interface, in none of 20 random cases, and on the faces in 4 of 20. None of those tests had a compound wire or SiO2. ", "lab_check": "Too few measurements could be compared to pass or fail our segregation energies at interfaces. Against the only one, a loosely measured enthalpy at Al's interface with Al₂O₃, r²SCAN bound the guest too weakly, by 57% of the measured size.", "clean_interface": {"method": "r²SCAN", "surface_cells_of_wire_and_partner": [7, 12], "angle_between_their_shortest_lattice_vectors_deg": 10.9, "wire_strain_percent": 0, "partner_principal_strains_percent": [-1.0, -1.0], "wire_thickness_A": 16.1, "partner_thickness_A": 10.9, "wire_atoms_in_a_full_layer": 21, "wire_atoms_added_at_the_interface": 0, "wires_outer_layers": [{"atoms": 21, "spacing_from_the_partners_first_layer_A": 2.84}], "pairs_across_the_interface": {"Ni-N": {"shortest_A": 4.12}, "Ni-Ta": {"shortest_A": 3.01, "within_3.53_A": {"pairs_per_nm2": 13.7, "mean_A": 3.1}}, "Si-N": {"shortest_A": 3.57}, "Si-Ta": {"shortest_A": 2.47, "within_3.37_A": {"pairs_per_nm2": 30.7, "mean_A": 2.84}}}, "a_layer_of_the_wire": "It has 3 planes, over which its values are means. The outermost plane is 2.12 Å from the partner's first layer.", "work_of_separation_J_m2": 3.55, "work_of_adhesion_against_a_perfect_face_J_m2": 3.55, "work_of_parting_one_layer_within_the_wire_J_m2": 2.13, "found_by": "learned potentials' searches over translations and the number of the wire's formula units, with the lowest forms relaxed in r²SCAN. The orientation and termination were chosen, and the interface was kept sharp."}, "in_the_perfect_crystal": [{"form": "in place of Ni", "r²SCAN": {"site_without_the_guest": {"neighbours": "8 Si at a mean 2.33 Å", "Voronoi_volume_A3": 11.0}, "guest_to_neighbours_A": {"Si": [2.44, 2.44, 2.44, 2.44, 2.44, 2.44, 2.44, 2.44]}, "guest_Voronoi_volume_A3": 12.6, "largest_move_of_the_host_A": 0.11, "guest_Bader_charge_e": 0.21}}], "at_the_interface": [{"form": "in place of Ni, 1.6 Å from the plane (the roomiest site)", "such_places_per_nm2": 3.41, "r²SCAN": {"site_without_the_guest": {"neighbours": "7 Si at a mean 2.39 Å and 3 Ta at a mean 3.32 Å", "Voronoi_volume_A3": 13.1}, "guest_off_that_site_A": 0.58, "guest_to_neighbours_A": {"Si": [2.36, 2.4, 2.49, 2.6, 2.74], "Ta": [2.62, 2.7]}, "guest_Voronoi_volume_A3": 15.1, "largest_move_of_the_host_A": 0.5, "guest_Bader_charge_e": -0.31, "segregation_energy_eV": -1.01}}, {"form": "in place of Ni, 1.6 Å from the plane", "such_places_per_nm2": 1.14, "r²SCAN": {"site_without_the_guest": {"neighbours": "7 Si at a mean 2.37 Å and 3 Ta at a mean 3.11 Å", "Voronoi_volume_A3": 12.4}, "guest_off_that_site_A": 0.52, "guest_to_neighbours_A": {"Si": [2.4, 2.4, 2.4, 2.73, 2.74, 2.74, 2.95], "Ta": [2.75, 2.75, 2.75]}, "guest_Voronoi_volume_A3": 14.1, "largest_move_of_the_host_A": 0.18, "guest_Bader_charge_e": -0.55}}, {"form": "in place of Ni, 1.1 Å from the plane (the tightest site)", "such_places_per_nm2": 3.41, "r²SCAN": {"site_without_the_guest": {"neighbours": "7 Si at a mean 2.28 Å", "Voronoi_volume_A3": 11.1}, "guest_off_that_site_A": 1.34, "guest_to_neighbours_A": {"Si": [2.35, 2.38, 2.5, 2.5, 2.59], "Ta": [2.56, 2.74, 3.02], "Ni": [3.18, 3.53, 3.7, 3.96]}, "guest_Voronoi_volume_A3": 14.3, "largest_move_of_the_host_A": 1.21, "guest_Bader_charge_e": -0.36}}], "lowest_form": {"segregation_energy_eV": {"r²SCAN": -1.01, "PBEsol": -1.08, "RPBE": -0.96}, "agreement": "The methods agree on the sign. In r²SCAN, PBEsol and RPBE the interface binds the guest. They span 0.12 eV, or 11% of the largest."}, "cohesion": {"method": "The cell is parted between its two materials by 13 Å of vacuum, with a dipole correction, and relaxed. The change in the work of separation is the guest's energy on the faces less that in its lowest form at the interface (Rice and Wang's measure), so a positive one strengthens it and a negative one embrittles it. This is ideal brittle parting, with no plasticity, and it matters only as far as the guest gathers there. r²SCAN relaxed 6 of the potential's forms on the faces. The two materials stay joined at the cell's second interface.", "lab_check": "This sort missed its lab check, of the sign of a guest's effect on adhesion. With the guest in the lowest form that counted on either face, r²SCAN (in some cases r²SCAN+rVV10) had the right sign in 12 of 13 cases where it lowers a measured adhesion, and in 6 of 11 where it raises one (3 of 11 before we found values on oxides' faces unsound, and stopped counting them). With the guest kept on the wire's face those were 9 of 13 and 9 of 11. Most of the measurements are loose, and a bare face can be far more reactive than a real one.", "doubts": ["Some of these results are doubtful; see the notes after them."], "with_the_guest_on_the_face_of_the_wire": {"form": "in the outermost plane of the face of NiSi2, with one Ni site left empty 2.1 Å away", "r²SCAN": {"site_without_the_guest": {"neighbours": "7 Si at a mean 2.31 Å"}, "guest_off_that_site_A": 2.13, "guest_to_neighbours_A": {"Ni": [2.37, 2.38], "Si": [2.42, 2.51, 2.52, 2.81]}, "largest_move_of_the_host_A": 2.59, "guest_Bader_charge_e": 0.11, "change_in_work_function_eV": 0.16}, "change_in_work_of_separation_eV_per_guest": {"r²SCAN": 0.03, "PBEsol": 0.31, "RPBE": 0.25}, "at_this_coverage": {"r²SCAN": {"J_m2": 0.01, "percent_of_the_clean_work": 0.2}}}, "with_the_guest_on_the_face_of_the_other_material": {"form": "1.9 Å beyond the outermost plane of the face of TaN, with one Ni site left empty on the other face", "r²SCAN": {"site_without_the_guest": {"neighbours": "7 Si at a mean 2.31 Å"}, "guest_to_neighbours_A": {"Ta": [2.57, 2.57, 2.57], "N": [3.38]}, "largest_move_of_the_host_A": 0.14, "guest_Bader_charge_e": -0.72, "change_in_work_function_eV": 0.02, "segregation_energy_eV": -1.45}, "change_in_work_of_separation_eV_per_guest": {"r²SCAN": -0.44, "PBEsol": -0.06, "RPBE": -0.28}, "at_this_coverage": {"r²SCAN": {"J_m2": -0.08, "percent_of_the_clean_work": -2.3}}, "agreement": "The methods agree on the sign. In r²SCAN, PBEsol and RPBE it lowers the work of separation of the interface. They span 0.38 eV, or 86% of the largest."}, "notes_on_the_results": {"doubts": ["In r²SCAN, on the faces, the cell without the guest is magnetic, which may be an artefact.", "The clean NiSi2 parts more easily within itself, so this isn't where the joint would break, and its own atoms may also gain by staying on the other face."]}}, "structure": {"about": "The lowest form at the interface, relaxed in r²SCAN, in Å, from the guest outwards. The interface is normal to z.", "cell": [[9.52, 3.298, 0.0], [-7.616, 6.596, 0.0], [0.0, 0.0, 26.968]], "atoms": "Si 0.00 0.00 0.00; Si -0.09 -1.86 -1.45; Si 1.92 1.44 0.05; Si -2.40 -0.64 0.18; Si -0.42 2.56 0.00; Ta -1.31 0.35 2.24; Ta 1.44 -0.21 2.28; Si 2.46 -1.18 0.26; Si -1.98 1.43 -1.74; Si -0.16 0.44 -3.07; Ta -0.44 -2.45 2.22; Ta 0.62 2.55 2.25; Ni -2.01 -2.87 -0.45; Ni 1.89 -2.96 -0.94; N -0.09 -0.80 3.71; Si 0.03 -3.92 0.07; Ni 3.87 0.36 -0.62; Ni -3.90 0.48 -1.01; Ni 1.72 3.74 -0.54; Ni -0.17 -1.80 -3.79; Ni -2.05 3.61 -1.01; N -1.02 1.99 3.66; Ta -2.26 3.11 2.07; N 1.84 1.41 3.72; Ta -3.24 -1.97 2.23; Ta 2.44 -3.02 2.12; Si 3.76 -1.81 -1.69; Ni 1.75 1.49 -3.88; Ta 3.45 1.88 2.27; Si -3.90 -1.81 -1.50; Si -2.04 -2.89 -2.90; Si 1.80 -2.89 -3.18; Si -3.88 2.57 -0.02; N -2.92 -0.27 3.64; Ta -4.14 0.80 2.06; Si 3.63 0.45 -2.96; N 2.76 -1.37 3.66; Ni -2.05 1.52 -4.06; Ta 4.33 -0.80 2.24; Si 1.73 3.62 -2.93; Si 1.74 -0.69 -4.63; Si -3.95 0.43 -3.24; Si -2.02 -0.70 -4.66; N -1.97 -3.00 3.69; N 0.86 -3.55 3.64; Ta -1.35 0.31 5.11; Si -2.05 3.67 -3.24; Ta 1.51 -0.25 5.12; Si -0.10 2.62 -4.65; N 0.89 4.17 3.69; Si -5.66 -0.34 0.06; Ni 3.67 -1.75 -3.95; Ta -0.39 -2.45 5.11; Ta 0.56 2.51 5.11; Si 5.67 -0.94 0.07; Ni -3.90 -1.82 -3.85; N -3.87 2.50 3.57; N 4.70 0.84 3.71; Si -0.15 -4.01 -4.62; Si -5.88 1.49 -1.62; Ta -3.24 -1.89 5.12; Ta -2.30 3.06 5.07; Ta 2.47 -3.00 5.07; Si -0.14 -1.83 -6.15; Si 3.66 2.56 -4.61; Ta 3.43 1.95 5.11; N -0.09 -0.80 6.55; Si 1.78 1.48 -6.19; Ta -4.19 0.86 5.07; Si -3.98 2.61 -4.67; Ta 4.37 -0.80 5.11; Si -2.00 1.50 -6.30; N -5.74 0.29 3.64; N -1.04 1.97 6.54; N 1.83 1.41 6.53; N 5.66 -1.88 3.63; N -2.94 -0.24 6.55; Ni 1.73 -0.73 -6.98; N 2.78 -1.36 6.54; Ni -5.91 1.47 -3.92; Si 5.58 -0.69 -4.64; Ni -2.00 -0.71 -6.99; Si 3.66 -1.80 -6.23; Ni -0.09 2.63 -7.00; N -1.98 -2.99 6.57; Ta -7.03 1.36 2.21; N 0.88 -3.54 6.55; Si -3.90 -1.84 -6.18; Ta 7.28 -1.31 2.19; Si -0.11 0.42 -7.79; N 0.88 4.17 6.54; Si 7.52 -1.76 -1.45; N -3.88 2.51 6.53; Ni -0.11 -4.03 -6.97; Ta 1.51 -0.25 7.96; N 4.70 0.85 6.55; Ta -1.36 0.31 7.99; Ni 3.72 2.53 -6.97; Ta 0.56 2.52 7.96; Ta -0.40 -2.44 8.03; Ni -3.95 2.58 -6.96; Si -2.02 -2.93 -7.67; Si 1.78 -2.92 -7.76; Ni 7.49 -1.76 -3.81; Si 3.66 0.35 -7.77; Si -5.85 1.45 -6.21; Si -3.93 0.38 -7.74; N -5.77 0.32 6.53; Si 1.83 3.66 -7.78; Ta -7.04 1.41 5.10; Si -2.03 3.66 -7.75; N 5.64 -1.90 6.55; Ta -3.24 -1.89 8.03; Ta -2.30 3.06 8.00; Ta 3.43 1.96 7.96; Ta 2.46 -2.99 8.00; Ta 7.23 -1.34 5.11; Ni 5.57 -0.73 -6.98; Ta -4.19 0.86 8.00; Ta 4.37 -0.80 7.99; N -0.11 -0.77 9.41; Si 1.78 -0.75 -9.32; Si -1.99 -0.73 -9.30; N 1.83 1.41 9.30; N -1.03 1.98 9.40; Si -0.08 2.57 -9.33; Si 7.50 -1.79 -6.16; N 2.77 -1.35 9.40; N -2.95 -0.25 9.45; N 0.87 -3.51 9.45; Ni -0.09 0.40 -10.13; Si -0.07 -4.07 -9.29; N -1.98 -2.98 9.51; N 0.90 4.18 9.41; Si 3.72 2.52 -9.31; Si -3.92 2.55 -9.28; Ni -2.00 -2.96 -9.92; N 4.68 0.83 9.41; N -3.88 2.51 9.48; Ni 1.83 -2.97 -10.08; Ta -7.05 1.42 7.99; Ni 3.67 0.32 -10.12; Ni -3.90 0.38 -10.06; Si 5.59 -0.76 -9.30; Ta 1.48 -0.17 10.77; Ta 7.23 -1.33 8.02; Ni -2.03 3.62 -10.07; Si -0.11 -1.87 -10.74; Ni 1.86 3.62 -10.13; Ta -1.40 0.35 10.87; N -5.77 0.31 9.40; Ta 0.63 2.50 10.77; N 5.65 -1.89 9.45; Si -2.00 1.44 -10.93; Ta -0.40 -2.34 10.99; Si 1.82 1.44 -11.07; Ta 3.37 1.91 10.77; Si -3.88 -1.86 -10.74; Ta -2.25 3.03 10.95; Ta 2.47 -2.92 10.95; Ta -3.32 -1.93 10.99; Si 3.71 -1.86 -10.93; Ta 4.37 -0.85 10.87; Ta -4.26 0.85 10.95; Si -5.80 1.44 -10.93; Si -0.07 0.34 -12.52; Si -1.98 -2.98 -12.22; Si 1.84 -3.01 -12.39; Si -3.87 0.34 -12.39; Ta -7.00 1.45 10.87; Si 3.71 0.31 -12.52; Si -2.01 3.61 -12.39; Ni -0.09 -1.95 -12.96; Si 1.84 3.60 -12.52; Si -1.93 -0.96 13.03; Si 1.78 -0.98 13.06; Si 7.52 -1.84 -10.73; Ta 7.30 -1.37 10.99; Si -0.22 2.66 13.06; Ni -2.01 1.40 -13.27; Ni 1.83 1.41 13.41; Ni -3.82 -1.86 -12.96; Si -0.25 -4.04 13.03; Si -3.88 2.51 13.02; Ni 3.77 -1.90 -13.27; Si -5.59 -0.73 13.06; Si 5.76 -0.65 13.03; Ni -5.79 1.45 -13.27; Ni 7.49 -1.84 -12.96"}, "run_times": ["relaxations with the learned potential PET-MAD, which propose the guest's sites, 3 runs (96 to 189 atoms): 89 to 580 s each on 16 vCPUs (AMD EPYC, Intel Xeon).", "r²SCAN relaxation, 8 runs (96 to 189 atoms): 94 to 1,445 s each on 8 vCPUs (AMD EPYC).", "r²SCAN single point, with a search for lower electronic states, in the DFT code, 2 runs (96 atoms): 442 to 624 s each on 8 vCPUs (AMD EPYC).", "PBEsol stresses of the perfect crystal, for its lattice, in the DFT code (3 atoms): 6 s on 16 vCPUs (AMD EPYC).", "PBEsol single point, with a search for lower electronic states, in the DFT code, 2 runs (96 atoms): 231 to 300 s each on 8 vCPUs (AMD EPYC).", "RPBE stresses of the perfect crystal, for its lattice, in the DFT code (3 atoms): 6 s on 16 vCPUs (AMD EPYC).", "RPBE single point, with a search for lower electronic states, in the DFT code, 2 runs (96 atoms): 266 to 277 s each on 8 vCPUs (AMD EPYC, Intel Xeon).", "r²SCAN single point, with a search for lower electronic states, in the DFT code, 4 runs (189 atoms): 1,648 to 1,728 s each on 16 vCPUs (AMD EPYC).", "PBEsol single point, with a search for lower electronic states, in the DFT code, 2 runs (189 atoms): 901 to 946 s each on 16 vCPUs (AMD EPYC).", "RPBE single point, with a search for lower electronic states, in the DFT code, 2 runs (189 atoms): 901 to 1,018 s each on 16 vCPUs (AMD EPYC).", "r²SCAN relaxation, 2 runs (189 atoms): 394 to 541 s each on 16 vCPUs (AMD EPYC, Intel Xeon).", "r²SCAN relaxation, 7 runs (189 atoms): 17 to 32 s each on one H100.", "r²SCAN single point, with a search for lower electronic states, in the DFT code (189 atoms): 302 s on one H200.", "r²SCAN single point, with a search for lower electronic states, in the DFT code, 3 runs (189 atoms): 148 to 387 s each on one H100.", "PBEsol single point, with a search for lower electronic states, in the DFT code, 3 runs (189 atoms): 46 to 50 s each on one H100.", "PBEsol single point, with a search for lower electronic states, in the DFT code (189 atoms): 49 s on one H200.", "RPBE single point, with a search for lower electronic states, in the DFT code, 3 runs (189 atoms): 52 to 60 s each on one H100.", "RPBE single point, with a search for lower electronic states, in the DFT code (189 atoms): 52 s on one H200."]}